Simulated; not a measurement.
{"formula": "MnInGaF6", "space_group": "P312", "property": "lattice thermal conductivity", "of": {"temperature_K": 600}, "method": {"name": "the phonons' Boltzmann equation with three-phonon, four-phonon and isotope scattering but none by spins, and wave-like tunnelling between branches, on forces from r²SCAN+U", "program": "The DFT code, phono3py 4.13 and FourPhonon 1.3, with our own scripts for the force constants", "known_error": "In our tests near 300 K, some in PBEsol, crystals that were too anharmonic for this method or had imaginary modes came out at 0.3 to 4 times the measured value."}, "notes": ["The crystal is taken as perfectly ordered, and any mixing of its elements on one kind of site, as in a solid solution, would usually lower the conductivity, and greatly if their masses differ widely.", "The forces are those of the ferromagnetic state that was calculated, at 0 K. Heat that the spins carry is left out, and so is their scattering of phonons. That scattering would lower the lattice's part, above all where the spins are disordered. In our test at 300 K, MnF₂, MnO and MnTe, and NiO and Fe₂O₃ with a U, came out at 0.7 to 1.4 times their measured conductivities, but Cr₂O₃ at 3.4 times.", "Wavevectors q are in the reciprocal axes of the conventional cell.", "The remaining notes are on the crystal's structure and ground state.", "In our tests on five chlorides and bromides, the gap in r²SCAN with a U was up to 1.5 eV too narrow. We have tested no fluoride, whose gap may be several eV too narrow.", "r²SCAN+U can choose the wrong magnetic order, or give one to a crystal that really has none."], "caution": "Some of these results are doubtful; see the notes after them.", "values": {"conductivity_W_per_m_K": null}, "structure": {"cell": {"a": 5.434, "c": 5.819}, "sites": [["Mn", "1a", 0, 0, 0], ["In", "1d", "1/3", "2/3", 0.5], ["Ga", "1e", "2/3", "1/3", 0], ["F", "6l", 0.3639, 0.0594, 0.8158]], "relaxed_in": "r²SCAN+U (U = 1.7 eV on Mn)", "starting_structure": "a calculated one from the Alexandria database"}, "ground_state": {"method": "r²SCAN+U", "program": "dft", "energy_above_hull_meV_per_atom": 32, "magnetic_order": "ferromagnetic", "kind_of_order_is_decided_in_this_method": false}, "notes_on_the_results": {"notes": ["The conductivity isn't settled, since at 600 K the calculated widths of its phonons are on average 27.4% of their frequencies, counting none as over 100%, and we trust this perturbation theory only up to 8%. Without four-phonon scattering, whose calculated rates are unsure once they are so high, the mean width would be 9.9%. The fitted force constants give no imaginary phonon.", "The solution itself came to 0.64 W/(m K), as a mean over directions. That and the figures below may be far off, and count as no values. In our tests, crystals that were too anharmonic mostly came out at 0.4 to 0.9 times their measured conductivities, but CuI at 4 times. The force constants were fitted to the forces in 158 randomly displaced supercells, with Born charges found by perturbation theory with PBEsol+U, on the crystal as relaxed in that, with a U of 3.9 eV on Mn.", "By direction, the solution came to 0.74 W/(m K) in the plane of a and b, and 0.43 along c.", "The heat capacity is 2.41 MJ/(m³ K). In displacements as large as classical thermal motion's, the cubic forces are 30% of the harmonic ones. The strongest bonds set that figure, which says little of a loosely held atom. Over all the modes, most of which carry little heat, the phonons' widths are on average 27.4% of their frequencies, and would be 9.9% without four-phonon scattering. Four-phonon collisions make 49% of the scattering of those that carry the heat.", "Half of the heat is carried by phonons below 96 cm⁻¹, and nine tenths below 336, in a spectrum that reaches 510. Half is carried by free paths of over 0.32 nm, in modes that hold 6.8% of the heat capacity. Half is carried by phonons that are faster than 1.4 km/s, and half by those that live longer than 0.22 ps. These medians follow whichever modes still carry the heat, so more scattering can raise them.", "By frequency, in steps of 50 cm⁻¹ from zero, the shares of the heat are 36, 16, 13, 8, 10, 5, 4 and 4%, with 5% above 400. By branch, counted from the lowest at each wavevector, the first 6 carry 13, 15, 7, 1, 3 and 7%, and the other 21 together 54%.", "These are the 8 modes with the largest shares of the heat on this mesh of 1,089 wavevectors, each with its number of equivalent wavevectors, its frequency, speed and lifetime, and their joint share: branch 3 at q = (1/11, 0, 0), ×6, 28 cm⁻¹, 4.1 km/s, 1.2 ps, 4.0%; branch 1 at q = (1/11, 0, 1/9), ×12, 13 cm⁻¹, 1.9 km/s, 2.2 ps, 2.9%; branch 2 at q = (1/11, 0, 0), ×6, 12 cm⁻¹, 1.8 km/s, 3.5 ps, 2.3%; branch 2 at q = (1/11, 0, 1/9), ×12, 15 cm⁻¹, 1.6 km/s, 2.6 ps, 2.2%; branch 2 at q = (1/11, 1/11, 0), ×6, 20 cm⁻¹, 1.8 km/s, 3.0 ps, 1.6%; branch 3 at q = (1/11, 0, 1/9), ×12, 31 cm⁻¹, 3.4 km/s, 0.29 ps, 1.2%; branch 1 at q = (1/11, 0, 0), ×6, 9 cm⁻¹, 1.2 km/s, 3.5 ps, 1.1%; branch 2 at q = (2/11, 0, 1/9), ×12, 24 cm⁻¹, 1.6 km/s, 1.3 ps, 1.0%. The modes nearest Γ also stand for the longer waves that the mesh misses, so their shares, and those of the lowest frequencies, depend on the mesh. The four-phonon rates are sampled at random, so the lifetime and share of a mode that is scattered mostly that way can be far off.", "It would be 29% higher without four-phonon scattering, the same with one isotope of each element, and the same by relaxation times. Tunnelling between modes gives 79% of it, or 0.50 W/(m K), which is left out of the shares of the heat above. In grains of 100 nm, whose walls scatter every phonon, it is 0.64 W/(m K), or 100% as much. That includes 0.51 W/(m K) of tunnelling, which was calculated again with the walls' scattering added to the modes' widths. Of the heat in those grains, tunnelling aside, half is carried below 96 cm⁻¹ and nine tenths below 338, and the lowest three branches carry 34%. With tunnelling, the conductivity within such a grain is 0.74 W/(m K) along a, 0.74 along b and 0.43 along c. Tunnelling isn't calculated again for the mean values without four-phonon scattering and with one isotope of each element, but is held at 0.50 W/(m K).", "By the fitted force constants, the lowest optical mode at Γ is 50 cm⁻¹, moving the atoms mostly along c, with 63% of its kinetic energy on In and 27% on F; and the lowest mode of the waves that double the cell, at M, is 17 cm⁻¹, with 46% of its kinetic energy on F, 25% on In, 15% on Ga and 14% on Mn. Under 40 cm⁻¹ the fit can be off by tens of cm⁻¹, and can hide a weak instability. A mode can be low because its atoms are heavy, so these shares needn't show which atom is held most loosely.", "At 600 K its phonons are strongly damped. Heat then also shifts their frequencies, which is left out, and can change the value by a third or more.", "A separate calculation of its harmonic spectrum, by frozen waves, found no imaginary mode at its own wavevectors.", "The remaining notes are on the crystal's structure and ground state.", "The magnetic order is undecided, since the lowest states are too close to rank with confidence.", "The gap depends on the order: in r²SCAN+U and on the same k-points, another state, with opposed spins and no net moment, has a gap that is 0.21 eV wider."]}, "run_times": {"this_property": ["Drawing of randomly displaced supercells: 2 s on 4 vCPUs (AMD EPYC).", "r²SCAN+U single point, 140 runs (spin-polarised): from 9 s (27 atoms, 12 k-points) to 20 s (45 atoms, 12 k-points) on 16 vCPUs (AMD EPYC), summing to 31 min.", "r²SCAN+U single point, 22 runs (spin-polarised): from 18 s (27 atoms, 2×2×2 k-mesh) to 29 s (36 atoms, 6 k-points) on 4 vCPUs (AMD EPYC), summing to 8.4 min.", "PBEsol+U single point (9 atoms, 81 k-points, spin-polarised): 9 s on 4 vCPUs (AMD EPYC).", "PBEsol+U relaxation (9 atoms, 81 k-points, spin-polarised, 7 steps): 21 s on 4 vCPUs (AMD EPYC).", "PBEsol+U relaxation (9 atoms, 7×7×7 k-mesh, spin-polarised, 2 steps): 9 s on 16 vCPUs (AMD EPYC).", "PBEsol+U single point with band energies, 3 runs (9 atoms, 7×7×7 k-mesh, spin-polarised): from 21 s (bands at 22 k-points) to 29 s (bands at 69 k-points) on 4 vCPUs (AMD EPYC), summing to 73 s.", "PBEsol+U DFPT permittivity and Born charges with their ground state (9 atoms, 81 k-points, further k-points of its own for the field's response, spin-polarised): 29 s on 16 vCPUs (AMD EPYC).", "phono3py and FourPhonon, phonon Boltzmann transport with three-phonon scattering and randomly sampled four-phonon processes, after a fit of force constants to given forces (9 atoms, 1,089 three-phonon q-points): 7.0 min on 16 vCPUs (AMD EPYC).", "Together these used 11 vCPU-hours."]}}